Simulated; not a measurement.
{"material": "ZnS₀.₁₂₅Se₀.₈₇₅/GaAs on Ge(110)", "family": "junctions between semiconductors of different families", "design": {"substrate": "Ge", "face": "110", "first": "ZnS0.125Se0.875", "second": "GaAs"}, "junction": "ZnS₀.₁₂₅Se₀.₈₇₅/GaAs on Ge(110)", "substrate": "Ge", "face": "110", "method": "VASP. Each layer is strained to the substrate's lattice and relaxed in r²SCAN+rVV10. Its band edges are HSE06's, plus the shift that spin–orbit coupling gives the valence edge in r²SCAN. A superlattice of the two, relaxed in r²SCAN, lines them up. An alloy's conduction edge is the centre of its lowest unfolded valley. Its valence edge comes from the centre of its cell's three top levels, split again by the standard three-band formula, with its parents' calculated splitting under this strain and the cell's own strength of spin–orbit coupling.", "check_against_measurements": {"summary": "Against 14 measured junctions between families, the barrier for holes missed by 0.38 eV on average and by up to 0.75. Ten have germanium or its tin alloy as one side, six of them from one laboratory, and all ten steps came out too large in size. Only two join a III–V to a II–VI, and both came out about 0.2 eV too small. The other two, with silicon and copper chloride, came out 0.6 eV too small, and silicon-rich layers were left out of these rules after that was seen. Ten were measured on (001), where the offset depends on the interface's make-up, and all were calculated on (110). Barriers for electrons missed by 0.34 on average, their changes were no better than predicting none, and the gaps weren't scored.", "properties": {"barrier for holes": {"bar": "missed, with values 0.38 eV off on average against a bar of 0.34, though its error in a change is 0.17 where predicting no change has 0.49", "least_change_taken_as_resolved": "0.65 eV"}}, "failed": {"barrier for electrons": "an error in a change of 0.34 eV, against a bar of 0.17 and 0.33 for predicting no change"}}, "limits": "The atoms are at rest and the interfaces abrupt. Each layer is taken as coherent and uniform, whether or not it could be grown so. This method's gaps are mostly too small, by up to about 0.3 eV in cubic III–V compounds, 0.5 in cubic II–VI ones and 0.9 in ZnO, so it can close a narrow gap that is really open. Real interfaces between families mix and dope each other, which is left out. Against the centre of the top levels in cells of 256 atoms, in r²SCAN without spin–orbit coupling, an alloy's valence edge was mostly within 0.04 eV, but up to 0.12 too low in alloys of very unlike anions, whose highest, partly localised level lay up to 0.18 above it. The small cell also mixes the valleys, so the conduction edge can lie 0.3 eV above the cell's lowest level, and is then uncertain by about 0.1.", "definition": "A barrier is the step in energy that a carrier meets in passing from the first layer into the second, as the mean of the superlattice's two interfaces. For electrons it is the second layer's conduction edge less the first's, and for holes the first layer's valence edge less the second's.", "barriers_eV": {"HSE06": {"electrons": -0.047, "holes": -0.973}, "HSE06 with spin–orbit coupling": {"electrons": -0.047, "holes": -0.984}}, "alignment_as_calculated": "of type I, with both carriers in the second layer, though its smaller barrier is near enough to zero for the method's error to change the type", "first_layer": {"material": "ZnS0.125Se0.875", "cell": "one special quasirandom structure of 32 atoms", "unstrained_a_by_Vegards_law_A": 5.613, "mean_strain_in_plane_percent": 0.66, "strain_along_growth_axis_percent": -0.47, "mean_tensile_stress_in_plane_GPa": 0.9, "mean_bond_lengths_A": {"Zn–S": 2.36, "Zn–Se": 2.449}, "band_gap_eV": {"HSE06": 2.434, "HSE06 with spin–orbit coupling": 2.338}, "HSE06_valleys_above_conduction_edge_eV": {"Γ": [0.0], "L": [1.19, 1.2, 1.29, 1.29], "X": [1.39, 1.38, 1.39], "Δ": [1.51, 1.51, 1.51]}, "splitting_of_top_two_valence_bands_from_its_parents_under_this_strain_eV": 0.047, "small_cells_own_highest_level_above_the_valence_edge_eV": 0.002, "structure_before_relaxing": {"cell_A": [[7.99, 0.0, 0.0], [0.0, 11.3, 0.0], [0.0, 0.0, 7.907]], "symbols": ["Zn", "S", "Zn", "Se", "Zn", "Se", "Zn", "S", "Zn", "Se", "Zn", "Se", "Zn", "Se", "Zn", "Se", "Zn", "Se", "Zn", "Se", "Zn", "Se", "Zn", "Se", "Zn", "Se", "Zn", "Se", "Zn", "Se", "Zn", "Se"], "positions_A": [[0.0, 0.0, 0.988], [0.0, 1.412, 2.965], [1.998, 2.825, 2.965], [1.998, 4.238, 0.988], [0.0, 0.0, 4.942], [0.0, 1.412, 6.918], [1.998, 2.825, 6.918], [1.998, 4.238, 4.942], [0.0, 5.65, 0.988], [0.0, 7.062, 2.965], [1.998, 8.475, 2.965], [1.998, 9.888, 0.988], [0.0, 5.65, 4.942], [0.0, 7.062, 6.918], [1.998, 8.475, 6.918], [1.998, 9.888, 4.942], [3.995, 0.0, 0.988], [3.995, 1.412, 2.965], [5.993, 2.825, 2.965], [5.993, 4.238, 0.988], [3.995, 0.0, 4.942], [3.995, 1.412, 6.918], [5.993, 2.825, 6.918], [5.993, 4.238, 4.942], [3.995, 5.65, 0.988], [3.995, 7.062, 2.965], [5.993, 8.475, 2.965], [5.993, 9.888, 0.988], [3.995, 5.65, 4.942], [3.995, 7.062, 6.918], [5.993, 8.475, 6.918], [5.993, 9.888, 4.942]]}, "structure_after_relaxing": {"cell_A": [[7.99, 0.0, 0.0], [0.0, 11.3, 0.0], [0.0, 0.0, 7.901]], "symbols": ["Zn", "S", "Zn", "Se", "Zn", "Se", "Zn", "S", "Zn", "Se", "Zn", "Se", "Zn", "Se", "Zn", "Se", "Zn", "Se", "Zn", "Se", "Zn", "Se", "Zn", "Se", "Zn", "Se", "Zn", "Se", "Zn", "Se", "Zn", "Se"], "positions_A": [[0.01, 0.064, 1.053], [0.014, 1.435, 2.973], [1.937, 2.82, 3.023], [1.991, 4.22, 0.999], [0.003, 0.054, 4.876], [0.014, 1.43, 6.907], [1.992, 2.874, 6.85], [1.988, 4.222, 4.924], [0.006, 5.641, 0.988], [0.008, 7.051, 2.976], [1.997, 8.469, 2.964], [1.982, 9.907, 0.995], [0.063, 5.585, 4.936], [0.006, 7.047, 6.899], [1.985, 8.478, 6.912], [1.986, 9.911, 4.931], [3.982, 0.007, 0.991], [3.985, 1.441, 2.97], [6.058, 2.765, 2.967], [6.002, 4.226, 1.001], [3.996, -0.001, 4.935], [3.982, 1.437, 6.906], [5.998, 2.82, 6.91], [6.0, 4.231, 4.925], [3.992, 5.632, 0.994], [3.987, 7.051, 2.976], [5.993, 8.461, 2.97], [6.004, 9.913, 0.996], [3.929, 5.576, 4.929], [3.986, 7.051, 6.899], [6.002, 8.471, 6.907], [6.007, 9.913, 4.931]]}}, "second_layer": {"material": "GaAs", "cell": "four atoms", "unstrained_a_by_Vegards_law_A": 5.651, "mean_strain_in_plane_percent": -0.02, "strain_along_growth_axis_percent": 0.01, "mean_tensile_stress_in_plane_GPa": -0.1, "mean_bond_lengths_A": {"Ga–As": 2.447}, "band_gap_eV": {"HSE06": 1.414, "HSE06 with spin–orbit coupling": 1.306}, "HSE06_valleys_above_conduction_edge_eV": {"Γ": [0.0], "L": [0.35, 0.35, 0.35, 0.35], "Δ": [0.62, 0.62, 0.62], "X": [0.65, 0.65, 0.65]}, "r2SCAN_splitting_of_top_two_valence_bands_eV": 0.001, "structure_before_relaxing": {"cell_A": [[3.995, 0.0, 0.0], [0.0, 5.65, 0.0], [0.0, 0.0, 3.996]], "symbols": ["Ga", "As", "Ga", "As"], "positions_A": [[0.0, 0.0, 0.999], [0.0, 1.412, 2.997], [1.998, 2.825, 2.997], [1.998, 4.238, 0.999]]}, "structure_after_relaxing": {"cell_A": [[3.995, 0.0, 0.0], [0.0, 5.65, 0.0], [0.0, 0.0, 3.996]], "symbols": ["Ga", "As", "Ga", "As"], "positions_A": [[0.0, 0.0, 0.999], [0.0, 1.412, 2.997], [1.998, 2.825, 2.997], [1.998, 4.238, 0.999]]}}, "superlattice_before_relaxing": {"cell_A": [[7.99, 0.0, 0.0], [0.0, 11.3, 0.0], [0.0, 0.0, 31.787]], "symbols": ["Zn", "S", "Zn", "Se", "Zn", "Se", "Zn", "S", "Zn", "Se", "Zn", "Se", "Zn", "Se", "Zn", "Se", "Zn", "Se", "Zn", "Se", "Zn", "Se", "Zn", "Se", "Zn", "Se", "Zn", "Se", "Zn", "Se", "Zn", "Se", "Zn", "S", "Zn", "Se", "Zn", "Se", "Zn", "S", "Zn", "Se", "Zn", "Se", "Zn", "Se", "Zn", "Se", "Zn", "Se", "Zn", "Se", "Zn", "Se", "Zn", "Se", "Zn", "Se", "Zn", "Se", "Zn", "Se", "Zn", "Se", "Ga", "As", "Ga", "As", "Ga", "As", "Ga", "As", "Ga", "As", "Ga", "As", "Ga", "As", "Ga", "As", "Ga", "As", "Ga", "As", "Ga", "As", "Ga", "As", "Ga", "As", "Ga", "As", "Ga", "As", "Ga", "As", "Ga", "As", "Ga", "As", "Ga", "As", "Ga", "As", "Ga", "As", "Ga", "As", "Ga", "As", "Ga", "As", "Ga", "As", "Ga", "As", "Ga", "As", "Ga", "As", "Ga", "As", "Ga", "As", "Ga", "As", "Ga", "As"], "positions_A": [[0.01, 0.064, 1.053], [0.014, 1.435, 2.973], [1.937, 2.82, 3.023], [1.991, 4.22, 0.999], [0.003, 0.054, 4.876], [0.014, 1.43, 6.907], [1.992, 2.874, 6.85], [1.988, 4.222, 4.924], [0.006, 5.641, 0.988], [0.008, 7.051, 2.976], [1.997, 8.469, 2.964], [1.982, 9.907, 0.995], [0.063, 5.585, 4.936], [0.006, 7.047, 6.899], [1.985, 8.478, 6.912], [1.986, 9.911, 4.931], [3.982, 0.007, 0.991], [3.985, 1.441, 2.97], [6.058, 2.765, 2.967], [6.002, 4.226, 1.001], [3.996, 11.299, 4.935], [3.982, 1.437, 6.906], [5.998, 2.82, 6.91], [6.0, 4.231, 4.925], [3.992, 5.632, 0.994], [3.987, 7.051, 2.976], [5.993, 8.461, 2.97], [6.004, 9.913, 0.996], [3.929, 5.576, 4.929], [3.986, 7.051, 6.899], [6.002, 8.471, 6.907], [6.007, 9.913, 4.931], [0.01, 0.064, 8.954], [0.014, 1.435, 10.873], [1.937, 2.82, 10.924], [1.991, 4.22, 8.9], [0.003, 0.054, 12.777], [0.014, 1.43, 14.808], [1.992, 2.874, 14.751], [1.988, 4.222, 12.825], [0.006, 5.641, 8.889], [0.008, 7.051, 10.877], [1.997, 8.469, 10.864], [1.982, 9.907, 8.896], [0.063, 5.585, 12.836], [0.006, 7.047, 14.8], [1.985, 8.478, 14.813], [1.986, 9.911, 12.831], [3.982, 0.007, 8.892], [3.985, 1.441, 10.871], [6.058, 2.765, 10.867], [6.002, 4.226, 8.902], [3.996, 11.299, 12.836], [3.982, 1.437, 14.807], [5.998, 2.82, 14.811], [6.0, 4.231, 12.825], [3.992, 5.632, 8.894], [3.987, 7.051, 10.876], [5.993, 8.461, 10.871], [6.004, 9.913, 8.897], [3.929, 5.576, 12.83], [3.986, 7.051, 14.8], [6.002, 8.471, 14.808], [6.007, 9.913, 12.831], [7.99, 0.0, 16.8], [7.99, 1.412, 18.799], [1.998, 2.825, 18.799], [1.998, 4.238, 16.8], [7.99, 0.0, 20.797], [7.99, 1.412, 22.795], [1.998, 2.825, 22.795], [1.998, 4.238, 20.797], [7.99, 0.0, 24.793], [7.99, 1.412, 26.791], [1.998, 2.825, 26.791], [1.998, 4.238, 24.793], [7.99, 0.0, 28.789], [7.99, 1.412, 30.787], [1.998, 2.825, 30.787], [1.998, 4.238, 28.789], [7.99, 5.65, 16.8], [7.99, 7.062, 18.799], [1.998, 8.475, 18.799], [1.998, 9.888, 16.8], [7.99, 5.65, 20.797], [7.99, 7.062, 22.795], [1.998, 8.475, 22.795], [1.998, 9.888, 20.797], [7.99, 5.65, 24.793], [7.99, 7.062, 26.791], [1.998, 8.475, 26.791], [1.998, 9.888, 24.793], [7.99, 5.65, 28.789], [7.99, 7.062, 30.787], [1.998, 8.475, 30.787], [1.998, 9.888, 28.789], [3.995, 0.0, 16.8], [3.995, 1.412, 18.799], [5.993, 2.825, 18.799], [5.993, 4.238, 16.8], [3.995, 0.0, 20.797], [3.995, 1.412, 22.795], [5.993, 2.825, 22.795], [5.993, 4.238, 20.797], [3.995, 0.0, 24.793], [3.995, 1.412, 26.791], [5.993, 2.825, 26.791], [5.993, 4.238, 24.793], [3.995, 0.0, 28.789], [3.995, 1.412, 30.787], [5.993, 2.825, 30.787], [5.993, 4.238, 28.789], [3.995, 5.65, 16.8], [3.995, 7.062, 18.799], [5.993, 8.475, 18.799], [5.993, 9.888, 16.8], [3.995, 5.65, 20.797], [3.995, 7.062, 22.795], [5.993, 8.475, 22.795], [5.993, 9.888, 20.797], [3.995, 5.65, 24.793], [3.995, 7.062, 26.791], [5.993, 8.475, 26.791], [5.993, 9.888, 24.793], [3.995, 5.65, 28.789], [3.995, 7.062, 30.787], [5.993, 8.475, 30.787], [5.993, 9.888, 28.789]]}, "superlattice_after_relaxing": {"cell_A": [[7.99, 0.0, 0.0], [0.0, 11.3, 0.0], [0.0, 0.0, 31.787]], "symbols": ["Zn", "S", "Zn", "Se", "Zn", "Se", "Zn", "S", "Zn", "Se", "Zn", "Se", "Zn", "Se", "Zn", "Se", "Zn", "Se", "Zn", "Se", "Zn", "Se", "Zn", "Se", "Zn", "Se", "Zn", "Se", "Zn", "Se", "Zn", "Se", "Zn", "S", "Zn", "Se", "Zn", "Se", "Zn", "S", "Zn", "Se", "Zn", "Se", "Zn", "Se", "Zn", "Se", "Zn", "Se", "Zn", "Se", "Zn", "Se", "Zn", "Se", "Zn", "Se", "Zn", "Se", "Zn", "Se", "Zn", "Se", "Ga", "As", "Ga", "As", "Ga", "As", "Ga", "As", "Ga", "As", "Ga", "As", "Ga", "As", "Ga", "As", "Ga", "As", "Ga", "As", "Ga", "As", "Ga", "As", "Ga", "As", "Ga", "As", "Ga", "As", "Ga", "As", "Ga", "As", "Ga", "As", "Ga", "As", "Ga", "As", "Ga", "As", "Ga", "As", "Ga", "As", "Ga", "As", "Ga", "As", "Ga", "As", "Ga", "As", "Ga", "As", "Ga", "As", "Ga", "As", "Ga", "As", "Ga", "As"], "positions_A": [[0.006, 0.062, 1.011], [0.015, 1.373, 2.983], [1.937, 2.753, 3.029], [1.989, 4.174, 1.008], [0.002, -0.004, 4.88], [0.012, 1.378, 6.907], [1.992, 2.821, 6.85], [1.987, 4.165, 4.922], [0.004, 5.64, 0.921], [0.009, 6.978, 2.972], [1.998, 8.398, 2.952], [1.983, 9.862, 0.986], [0.064, 5.53, 4.938], [0.009, 6.995, 6.903], [1.989, 8.43, 6.905], [1.987, 9.853, 4.914], [3.986, 0.003, 0.934], [3.984, 1.377, 2.969], [6.059, 2.699, 2.956], [6.003, 4.175, 0.983], [3.997, 11.245, 4.934], [3.984, 1.385, 6.907], [5.999, 2.771, 6.902], [6.0, 4.174, 4.909], [3.993, 5.625, 0.935], [3.985, 6.977, 2.977], [5.992, 8.384, 2.966], [6.003, 9.864, 1.004], [3.928, 5.519, 4.933], [3.988, 6.997, 6.903], [6.004, 8.419, 6.902], [6.007, 9.853, 4.918], [0.01, 0.012, 8.951], [0.016, 1.377, 10.875], [1.938, 2.759, 10.918], [1.992, 4.166, 8.898], [0.003, -0.014, 12.773], [0.012, 1.386, 14.796], [1.994, 2.877, 14.804], [1.987, 4.151, 12.818], [0.008, 5.59, 8.896], [0.01, 6.991, 10.893], [1.999, 8.413, 10.862], [1.985, 9.856, 8.892], [0.066, 5.514, 12.849], [0.009, 6.997, 14.812], [1.99, 8.471, 14.866], [1.986, 9.844, 12.83], [3.985, -0.039, 8.897], [3.988, 1.383, 10.887], [6.063, 2.71, 10.867], [6.004, 4.171, 8.899], [3.998, 11.23, 12.847], [3.983, 1.389, 14.82], [5.997, 2.821, 14.875], [6.003, 4.159, 12.828], [3.993, 5.577, 8.899], [3.987, 6.989, 10.889], [5.993, 8.401, 10.867], [6.005, 9.858, 8.893], [3.93, 5.498, 12.836], [3.986, 6.999, 14.796], [5.999, 8.458, 14.854], [6.009, 9.844, 12.826], [7.992, -0.009, 16.864], [7.988, 1.483, 18.796], [1.997, 2.893, 18.793], [1.998, 4.266, 16.778], [7.99, 0.062, 20.795], [7.99, 1.474, 22.794], [1.997, 2.885, 22.797], [1.997, 4.297, 20.798], [7.99, 0.06, 24.793], [7.99, 1.474, 26.791], [1.997, 2.886, 26.794], [1.996, 4.297, 24.795], [7.99, 0.068, 28.793], [7.988, 1.437, 30.812], [1.995, 2.813, 30.714], [1.997, 4.315, 28.789], [7.992, 5.64, 16.888], [7.989, 7.141, 18.808], [1.997, 8.55, 18.812], [1.998, 9.912, 16.794], [7.99, 5.71, 20.797], [7.99, 7.122, 22.793], [1.996, 8.533, 22.804], [1.997, 9.951, 20.812], [7.989, 5.708, 24.788], [7.99, 7.125, 26.777], [1.996, 8.534, 26.789], [1.996, 9.949, 24.797], [7.989, 5.726, 28.777], [7.988, 7.093, 30.791], [1.994, 8.471, 30.711], [1.998, 9.96, 28.781], [3.992, -0.007, 16.876], [3.996, 1.483, 18.806], [5.992, 2.898, 18.81], [5.991, 4.267, 16.8], [3.994, 0.061, 20.799], [3.994, 1.475, 22.793], [5.992, 2.884, 22.803], [5.992, 4.299, 20.81], [3.994, 0.06, 24.788], [3.994, 1.475, 26.778], [5.992, 2.885, 26.791], [5.992, 4.298, 24.797], [3.994, 0.073, 28.776], [3.995, 1.439, 30.788], [5.994, 2.814, 30.699], [5.991, 4.315, 28.78], [3.993, 5.645, 16.879], [3.995, 7.141, 18.805], [5.992, 8.554, 18.805], [5.991, 9.912, 16.78], [3.994, 5.71, 20.795], [3.994, 7.122, 22.793], [5.992, 8.533, 22.802], [5.992, 9.951, 20.809], [3.994, 5.708, 24.789], [3.994, 7.125, 26.78], [5.992, 8.535, 26.791], [5.992, 9.949, 24.797], [3.995, 5.73, 28.785], [3.996, 7.092, 30.807], [5.994, 8.477, 30.722], [5.99, 9.96, 28.786]]}, "run_times": ["r²SCAN+rVV10 relaxation of a strained layer in VASP, 2 runs (4 to 32 atoms): 59 to 1,414 s each on 16 vCPUs (AMD EPYC).", "r²SCAN and HSE06 levels of a strained layer in VASP, 2 runs (4 to 32 atoms): 190 to 1,566 s each on 16 vCPUs (AMD EPYC).", "r²SCAN levels of a strained layer, without and with spin–orbit coupling, in VASP, 2 runs (4 to 32 atoms): 41 to 558 s each on 16 vCPUs (AMD EPYC, Intel Xeon).", "r²SCAN relaxation of the superlattice in VASP (128 atoms): 1,819 s on 60 vCPUs (Intel Xeon)."]}